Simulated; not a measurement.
{"formula": "NaNO2", "space_group": "Imm2", "property": "relaxed structure and ground state", "method": {"name": "vdW-DF-cx", "program": "VASP 6.6.1", "in_general": "The crystal is relaxed with density functional theory in VASP, a plane-wave PAW code, using vdW-DF-cx, a nonlocal van der Waals functional, with spin. DFT starts from a learned potential's guess (PET-MAD or PET-OMat) where that lies near the starting structure, and from the starting structure too where the guess goes far. A few collinear magnetic orders are tried wherever a moment survives, and the relaxation keeps the starting symmetry unless such an order lowers it. All this is at 0 K, for perfectly ordered crystals, without zero-point energy, spin–orbit coupling or a Hubbard U. VASP gives the energies, forces and stresses, and our own optimiser moves the atoms and the cell, with the stress corrected for the finite cutoff."}, "structure": {"cell": {"a": 3.58, "b": 5.467, "c": 5.594}, "sites": [["Na", "2a", 0, 0, 0], ["N", "2a", 0, 0, 0.4635], ["O", "4d", 0, 0.1947, 0.5864]], "relaxed_in": "vdW-DF-cx", "starting_structure": "a measured one from the Crystallography Open Database", "before_relaxation": {"space_group": "Imm2", "cell": {"a": 3.502, "b": 5.379, "c": 5.521}, "sites": [["Na", "2a", 0, 0, 0], ["N", "2a", 0, 0, 0.4656], ["O", "4d", 0, 0.1965, 0.5883]]}}, "values": {"volume_Å3_per_atom": 13.69, "density_g_per_cm3": 2.09, "formation_energy_eV_per_atom": -0.965, "band_gap_eV": 2.49, "least_direct_gap_eV": 2.66, "magnetic_order": "none"}, "measured": ["Measured at 30 K: a = 3.502 Å, b = 5.379 Å and c = 5.521 Å (Gohda et al., Acta Crystallographica B, 2000; COD 2101996). The relaxed volume is 5.3% larger. In the measured cell, the relaxed fractional coordinates put every atom within 0.01 Å of its measured place."], "notes_on_the_results": {"notes": ["Relaxed NaNO₂: space group Imm2, 4 atoms in the primitive cell, 13.69 Å³ per atom, 2.09 g/cm³", "Neighbours: Na has 6 O (4 at 2.49 and 2 at 2.55 Å) and 1 N at 2.59 Å [1 more N at 3.00 Å]. N has 2 O at 1.27 Å (114° apart) and 1 Na at 2.59 Å. O has 1 N at 1.27 Å and 3 Na (2 at 2.49 and 1 at 2.55 Å). The shortest Na–Na distance is 3.58 Å.", "Formation energy: −0.965 eV per atom, from bcc Na (space group Im-3m), N₂ molecules and O₂ molecules.", "Magnetism: no moments survive from a start with parallel spins.", "Band gap (vdW-DF-cx): 2.49 eV, indirect, from the zone-boundary point k = (0.5, 0.5, 0.5) to a point near k = (0.43, 0, 0). The least direct gap is 2.66 eV, at a point near k = (0.46, 0, 0.03). Here k is in the reciprocal axes of the conventional cell."]}, "run_times": {"this_calculation": ["The learned potential PET-MAD, first guess at the structure, which DFT may not use (4 atoms): 13 s on 4 vCPUs (Intel Xeon).", "VASP, vdW-DF-cx single point, 2 runs (4 atoms): 18 s (96 k-points, spin-polarised, light settings) and 25 s (384 k-points) on 16 vCPUs.", "The learned potential PET-OMat, finite-difference Hessian to precondition DFT's relaxation (4 atoms): 8 s on 4 vCPUs (AMD EPYC).", "VASP, vdW-DF-cx relaxation (4 atoms, 96 k-points, 4 steps): 93 s on 16 vCPUs (AMD EPYC).", "VASP, vdW-DF-cx single point with band energies (4 atoms, 192 k-points, bands at 231 k-points): 19 s on 16 vCPUs (AMD EPYC).", "Together these used 43 vCPU-minutes."]}}